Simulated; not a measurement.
{"formula": "VFeRu2", "space_group": "Fm-3m", "property": "plasma frequency and Fermi velocity", "method": {"name": "r²SCAN", "program": "The DFT code and BoltzTraP2 26.3.1", "known_error": "In our tests on 28 metals, its plasma frequencies missed the measured ones by 13% in the median and were mostly too high, most of all in the magnets Fe and FeSn, at 1.7 and 2.6 times the measured."}, "notes": ["BoltzTraP2 interpolated the bands from 2024 irreducible k-points. The sums over the Fermi surface are at 300 K, without spin–orbit coupling. The plasma frequency is Drude's, unscreened. All electrons are taken to have one mean free path λ, which isn't calculated. Correlations that make electrons heavier are left out.", "These are the figures of the magnetic order that is given, and can change much with that order.", "The remaining notes are on the crystal's structure and ground state.", "r²SCAN can give a metal moments that are too large, or that the real one lacks, and can choose the wrong order."], "values": {"plasma_frequency_eV": 3.82, "rms_fermi_velocity_1e5_m_per_s": 4.99, "resistivity_times_mean_free_path_1e-16_ohm_m2": 18.0, "spin_polarisation_of_current_percent": -6}, "structure": {"cell": {"a": 5.964}, "sites": [["V", "4a", 0, 0, 0], ["Fe", "4b", 0.5, 0.5, 0.5], ["Ru", "8c", 0.25, 0.25, 0.25]], "relaxed_in": "r²SCAN", "starting_structure": "a calculated one from the Materials Project"}, "ground_state": {"method": "r²SCAN", "program": "dft", "energy_above_hull_meV_per_atom": 0, "magnetic_order": "ferromagnetic"}, "notes_on_the_results": {"notes": ["The mean plasma frequency is 2.62 eV for the majority spin and 2.78 eV for the minority spin, which add in squares. In these sums the two spins have 0.11 and 0.19 states per eV and atom, with root-mean-square velocities of 5.71 and 4.54 × 10⁵ m/s. With one relaxation time, the current's spin polarisation is 6%, in favour of the minority spin."]}, "run_times": {"this_property": ["r²SCAN single point with band energies, 7 runs (4 atoms, 16×16×16 k-mesh, spin-polarised): from 10 s (bands at 145 k-points) to 21 s (bands at 320 k-points) on 4 vCPUs (AMD EPYC), summing to 1.9 min.", "r²SCAN single point with band energies, 3 runs (4 atoms, 16×16×16 k-mesh, spin-polarised): from 10 s (bands at 816 k-points) to 14 s (bands at 1,012 k-points) on 16 vCPUs (AMD EPYC), summing to 37 s.", "BoltzTraP2, band interpolation and Boltzmann transport, 5 runs (4 atoms, 9 bands): from 11 s (56 irreducible k-points) to 66 s (2,024 irreducible k-points) on 4 vCPUs (Intel Xeon), summing to 2.1 min.", "Together these used 26 vCPU-minutes."]}}